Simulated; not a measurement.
{"material": "amorphous SiO₂/largely crystalline HfO₂ with an oxide layer of 75% V and 25% Be", "family": "dipole layers between amorphous silica and largely crystalline hafnia", "design": {"dopant": "Be", "codopant": "V", "share": 75}, "added_cations_1e14_per_cm2": {"Be": 1.81, "V": 5.44}, "method": "Learned potentials made this structure. NEP89 quenched the two films, and PET-MAD relaxed them, and then, with every mass set to 25 u, melted the middle of the stack at 5000 K, held it at 3200 K for 4.5 ps, cooled it to 1400 K in 9 ps and then to 100 K, and relaxed it. r²SCAN at 500 eV (PAW, Γ point, dipole correction) then relaxed it for up to 12 steps, towards 0.12 eV/Å. Atoms tagged 0 stayed where the potentials put them, and those tagged 2 moved as one body. The undoped stacks' and crystalline oxides' values were calculated beforehand in the DFT code, with the same PAW files. A threshold shift is the vacuum step of a blank, which is the same stack with a layer of HfO₂, less this stack's.", "check_against_measurements": "This method missed its check: for six elements, differences between mean shifts were 0.32 V off, where 0.25 was allowed and predicting no change gives 0.44. That supports a large change's direction, and not its size. The other quantities are unchecked. No measured shift was compared for Be. No measured shift was compared for V.", "limits": "There is no silicon channel, gate metal or fixed charge, and the layer was put at the interface by hand. The potentials have no explicit long-range electrostatics. PET-MAD's energies favour large dipoles more than r²SCAN's do, so it probably exaggerates differences between layers. The slab's free faces can set its gap. The melt's height is fixed by an assumed volume for each oxide, which the added thickness mostly repeats.", "note": "This is one small glass. Its step scatters from glass to glass by 0.6 to 1.2 V, depending on the layer, so only the mean of many is a prediction. A state's shares are as the DFT code divides it among the atoms, and another division would give other shares.", "zero_of_the_shifts": "The blank only adds HfO₂ to HfO₂, which should shift nothing, yet its vacuum step lies 0.26 ± 0.05 V from that of the stack with no layer, for an unknown cause. So the zero of these shifts is unsure by about that much, and those from the blank were mostly more negative than the measured ones.", "threshold_shift_of_all_cells_V": {"mean": 0.0, "standard_error": 0.072, "cells": 127, "mean_from_the_stack_with_no_layer": 0.265}, "r2SCAN": {"vacuum_step_hafnia_less_silica_eV": -1.214, "slab_gap_eV": 1.826, "highest_filled_state_shares": {"Si": 0.0, "O": 0.95, "Hf": 0.04, "Be": 0.0, "V": 0.0}, "lowest_empty_state_shares": {"Si": 0.02, "O": 0.26, "Hf": 0.0, "Be": 0.0, "V": 0.72}, "threshold_shift_V": -0.053, "largest_force_left_eV_per_angstrom": 0.1, "dopants": {"Be": {"effective_coordination_number": 3.37, "oxygen_bond_angstrom": 1.592, "share_of_its_oxygens_on_Si": 0.29, "share_of_its_oxygens_on_Hf": 0.57}, "V": {"effective_coordination_number": 4.04, "oxygen_bond_angstrom": 1.721, "share_of_its_oxygens_on_Si": 0.27, "share_of_its_oxygens_on_Hf": 0.55}}, "Si_O_Si_bridges": 42, "oxygens_on_one_Si": 12, "O_O_bonds": 0}, "structure_from_the_learned_potentials": {"cell_angstrom": [10.5, 10.5, 30.0], "elements": "Si O Si O O O O O O Si O O Si O O O Si O O O Si O O O Si O O O O O Si O Si Si Si Si Si Si O O O O O Si Si O O O Si O O Si O Si Si O O Si O Si O O O O Si O O O O O Si O O O O Hf O O O O Hf O O Hf O Hf Hf O O O O O Hf O Hf O Hf O Hf Hf Hf O Hf O Hf O Hf O Hf O O Hf O O Hf O Hf O O O O O O Hf Hf Hf Hf O O O O Hf O O O O O O O O O Hf O O O O Be O O O O O O O O Be V O O O V O O V V V V O O", "tags": "1101011001111011100000001111101011110001110010010010100110011011100100011222211212221212111121121112121222112221121122111211122112222222111122121111111111111111111111111", "positions_angstrom": [[5.841, 3.493, 11.862], [4.898, 2.303, 12.432], [9.562, 9.841, 6.753], [10.131, 8.378, 12.034], [8.583, 8.67, 6.145], [0.954, 5.502, 13.741], [2.202, 1.36, 12.363], [3.155, 3.699, 8.308], [9.185, 4.072, 6.048], [3.61, 5.314, 11.732], [2.739, 0.399, 10.037], [0.288, 0.339, 10.936], [7.804, 8.386, 9.876], [2.905, 9.26, 8.041], [3.786, 8.556, 10.525], [5.912, 3.358, 10.249], [2.693, 9.338, 9.618], [1.441, 1.63, 7.744], [7.373, 2.01, 6.228], [2.531, 6.176, 7.758], [7.741, 3.559, 6.679], [5.068, 5.57, 8.038], [2.299, 7.861, 5.818], [6.284, 1.317, 8.499], [1.615, 1.264, 10.816], [1.402, 2.681, 10.057], [9.203, 9.175, 9.754], [5.122, 4.912, 12.139], [6.466, 0.255, 12.908], [8.574, 0.166, 7.77], [6.488, 9.257, 12.337], [7.752, 3.458, 8.335], [3.671, 8.231, 12.109], [7.008, 2.486, 9.41], [2.836, 5.075, 16.234], [5.347, 1.233, 13.557], [7.122, 0.737, 7.243], [2.515, 6.272, 6.141], [0.587, 4.054, 7.764], [2.473, 9.139, 12.841], [3.145, 4.432, 14.774], [3.45, 5.531, 10.154], [2.121, 0.061, 5.84], [1.067, 1.28, 6.175], [8.769, 7.513, 12.265], [4.037, 5.784, 5.664], [10.129, 0.573, 5.841], [1.29, 8.634, 10.017], [3.575, 5.255, 8.592], [0.416, 9.106, 7.265], [7.281, 3.342, 12.667], [7.108, 8.424, 6.844], [8.999, 6.187, 13.138], [5.492, 5.781, 6.478], [1.964, 9.177, 6.715], [6.712, 9.249, 10.721], [5.099, 8.544, 12.754], [1.657, 3.068, 8.48], [7.347, 8.009, 8.404], [1.94, 4.195, 13.738], [8.142, 7.087, 10.818], [6.373, 9.893, 6.685], [3.245, 6.725, 12.422], [2.564, 4.186, 12.25], [10.483, 9.268, 10.71], [0.985, 2.749, 5.466], [1.237, 5.369, 5.592], [8.038, 1.931, 10.483], [6.233, 7.219, 6.212], [6.572, 4.59, 6.152], [0.334, 4.105, 6.163], [7.702, 8.453, 13.036], [5.475, 1.734, 18.748], [2.328, 8.229, 22.714], [0.564, 3.296, 24.529], [4.076, 7.116, 23.0], [5.822, 5.709, 22.515], [1.989, 9.049, 19.884], [1.731, 3.937, 19.702], [7.581, 0.489, 24.466], [5.781, 5.892, 16.936], [4.072, 3.3, 24.527], [0.571, 0.487, 24.471], [4.07, 1.865, 23.002], [2.321, 6.759, 18.839], [0.576, 7.113, 23.007], [9.084, 5.442, 20.388], [7.568, 3.299, 24.525], [8.801, 8.189, 18.236], [0.912, 9.306, 17.49], [10.234, 6.003, 18.678], [9.487, 3.664, 19.154], [9.319, 4.448, 24.102], [5.417, 4.51, 18.392], [5.788, 5.605, 20.222], [2.315, 0.452, 22.517], [0.765, 4.354, 18.007], [4.058, 6.945, 20.883], [3.877, 8.154, 19.133], [2.318, 4.448, 24.102], [2.393, 0.418, 20.404], [5.82, 2.98, 22.707], [9.169, 0.421, 20.404], [4.069, 5.74, 24.468], [0.566, 1.862, 23.0], [4.083, 8.548, 24.529], [5.9, 0.604, 20.293], [9.764, 9.019, 20.243], [5.821, 4.45, 24.096], [7.576, 8.548, 24.526], [5.827, 8.232, 22.705], [0.462, 7.94, 19.044], [0.566, 6.66, 20.905], [9.319, 5.708, 22.521], [2.411, 5.612, 20.499], [7.392, 4.516, 20.518], [9.329, 9.701, 24.098], [9.33, 8.23, 22.713], [4.148, 4.418, 20.506], [0.567, 1.249, 20.789], [6.831, 7.674, 16.286], [0.581, 8.545, 24.534], [5.55, 7.083, 18.764], [4.047, 3.05, 18.971], [7.326, 3.279, 15.006], [7.572, 1.864, 22.996], [5.829, 9.698, 24.097], [7.689, 2.91, 16.973], [3.945, 1.752, 20.825], [5.824, 0.456, 22.515], [7.567, 5.741, 24.474], [7.576, 7.116, 23.001], [4.073, 0.489, 24.47], [2.318, 2.976, 22.717], [9.325, 0.455, 22.51], [2.313, 5.704, 22.519], [4.014, 0.383, 13.907], [10.475, 2.781, 16.992], [7.363, 9.745, 20.004], [0.466, 0.218, 13.81], [0.57, 5.737, 24.479], [2.328, 9.698, 24.102], [7.814, 7.048, 20.625], [9.318, 2.983, 22.708], [9.782, 2.372, 12.39], [4.368, 9.77, 20.172], [8.359, 2.519, 11.803], [1.107, 2.922, 14.295], [9.084, 0.94, 18.45], [9.197, 4.442, 15.04], [8.904, 1.783, 14.793], [3.582, 9.245, 17.386], [5.924, 1.926, 14.86], [7.867, 5.756, 17.535], [3.881, 6.252, 16.492], [8.203, 8.438, 19.819], [8.315, 7.232, 16.903], [9.607, 7.131, 15.632], [6.249, 4.836, 15.343], [7.604, 1.637, 20.929], [10.277, 1.821, 13.881], [2.205, 0.304, 15.558], [1.247, 5.449, 16.35], [2.295, 0.152, 13.654], [2.268, 10.284, 17.18], [9.948, 5.802, 14.554], [9.052, 2.53, 17.892], [2.524, 1.087, 18.422], [2.88, 3.894, 17.4]]}, "structure_after_r2SCAN": {"cell_angstrom": [10.5, 10.5, 30.0], "elements": "Si O Si O O O O O O Si O O Si O O O Si O O O Si O O O Si O O O O O Si O Si Si Si Si Si Si O O O O O Si Si O O O Si O O Si O Si Si O O Si O Si O O O O Si O O O O O Si O O O O Hf O O O O Hf O O Hf O Hf Hf O O O O O Hf O Hf O Hf O Hf Hf Hf O Hf O Hf O Hf O Hf O O Hf O O Hf O Hf O O O O O O Hf Hf Hf Hf O O O O Hf O O O O O O O O O Hf O O O O Be O O O O O O O O Be V O O O V O O V V V V O O", "tags": "1101011001111011100000001111101011110001110010010010100110011011100100011222211212221212111121121112121222112221121122111211122112222222111122121111111111111111111111111", "positions_angstrom": [[5.865, 3.654, 11.854], [4.878, 2.55, 12.512], [9.562, 9.841, 6.753], [10.144, 8.487, 12.063], [8.583, 8.67, 6.145], [0.96, 5.725, 13.836], [2.204, 1.469, 12.378], [3.155, 3.699, 8.308], [9.185, 4.072, 6.048], [3.621, 5.46, 11.728], [2.713, 0.474, 10.029], [0.277, 0.415, 10.958], [7.786, 8.443, 9.882], [2.905, 9.26, 8.041], [3.781, 8.679, 10.56], [5.914, 3.396, 10.25], [2.685, 9.409, 9.618], [1.441, 1.63, 7.744], [7.373, 2.01, 6.228], [2.531, 6.176, 7.758], [7.741, 3.559, 6.679], [5.068, 5.57, 8.038], [2.299, 7.861, 5.818], [6.284, 1.317, 8.499], [1.609, 1.334, 10.846], [1.389, 2.738, 10.063], [9.202, 9.208, 9.759], [5.157, 5.092, 12.069], [6.42, 0.479, 12.819], [8.574, 0.166, 7.77], [6.484, 9.463, 12.297], [7.752, 3.458, 8.335], [3.688, 8.389, 12.151], [7.001, 2.497, 9.42], [2.896, 5.308, 16.321], [5.361, 1.444, 13.583], [7.122, 0.737, 7.243], [2.515, 6.272, 6.141], [0.587, 4.054, 7.764], [2.512, 9.283, 12.929], [3.159, 4.644, 14.86], [3.421, 5.587, 10.144], [2.121, 0.061, 5.84], [1.067, 1.28, 6.175], [8.749, 7.698, 12.332], [4.037, 5.784, 5.664], [10.129, 0.573, 5.841], [1.282, 8.714, 10.027], [3.575, 5.255, 8.592], [0.416, 9.106, 7.265], [7.306, 3.514, 12.648], [7.108, 8.424, 6.844], [8.962, 6.452, 13.322], [5.492, 5.781, 6.478], [1.964, 9.177, 6.715], [6.698, 9.362, 10.681], [5.124, 8.723, 12.765], [1.657, 3.068, 8.48], [7.347, 8.009, 8.404], [1.962, 4.428, 13.81], [8.102, 7.2, 10.913], [6.373, 9.893, 6.685], [3.278, 6.872, 12.425], [2.575, 4.374, 12.321], [10.477, 9.346, 10.72], [0.985, 2.749, 5.466], [1.237, 5.369, 5.592], [8.035, 1.988, 10.513], [6.233, 7.219, 6.212], [6.572, 4.59, 6.152], [0.334, 4.105, 6.163], [7.721, 8.729, 13.032], [5.494, 2.057, 18.929], [2.357, 8.547, 22.901], [0.594, 3.613, 24.716], [4.106, 7.433, 23.188], [5.851, 6.026, 22.702], [2.028, 9.358, 20.101], [1.819, 4.262, 19.825], [7.61, 0.806, 24.653], [5.831, 6.167, 17.095], [4.102, 3.617, 24.715], [0.6, 0.804, 24.659], [4.1, 2.182, 23.19], [2.373, 7.075, 19.021], [0.606, 7.43, 23.195], [9.12, 5.784, 20.55], [7.598, 3.616, 24.712], [8.832, 8.505, 18.416], [0.959, 9.579, 17.657], [10.293, 6.343, 18.816], [9.527, 4.005, 19.282], [9.348, 4.766, 24.29], [5.463, 4.824, 18.583], [5.832, 5.931, 20.402], [2.344, 0.77, 22.705], [0.831, 4.698, 18.146], [4.093, 7.268, 21.068], [3.918, 8.476, 19.327], [2.348, 4.765, 24.29], [2.425, 0.739, 20.575], [5.85, 3.298, 22.895], [9.205, 0.757, 20.602], [4.098, 6.057, 24.656], [0.596, 2.18, 23.188], [4.112, 8.865, 24.716], [5.933, 0.937, 20.481], [9.797, 9.352, 20.422], [5.851, 4.767, 24.284], [7.605, 8.866, 24.714], [5.856, 8.55, 22.893], [0.51, 8.269, 19.246], [0.595, 6.959, 21.077], [9.349, 6.026, 22.709], [2.462, 5.929, 20.684], [7.44, 4.857, 20.714], [9.359, 10.018, 24.286], [9.359, 8.548, 22.901], [4.198, 4.743, 20.701], [0.604, 1.582, 20.979], [6.933, 7.891, 16.449], [0.61, 8.863, 24.722], [5.562, 7.39, 18.914], [4.086, 3.388, 19.147], [7.374, 3.476, 15.124], [7.601, 2.182, 23.184], [5.859, 10.015, 24.285], [7.773, 3.116, 17.071], [3.964, 2.081, 21.001], [5.853, 0.773, 22.702], [7.597, 6.058, 24.662], [7.606, 7.433, 23.189], [4.102, 0.806, 24.658], [2.347, 3.294, 22.904], [9.354, 0.773, 22.698], [2.342, 6.022, 22.706], [4.028, 0.607, 13.969], [10.561, 3.105, 17.142], [7.397, 10.084, 20.181], [0.499, 0.399, 13.89], [0.6, 6.055, 24.667], [2.357, 10.015, 24.29], [7.859, 7.388, 20.792], [9.348, 3.3, 22.896], [9.786, 2.491, 12.397], [4.4, 10.102, 20.35], [8.359, 2.646, 11.81], [1.124, 3.133, 14.31], [9.21, 1.269, 18.636], [9.236, 4.669, 15.157], [8.973, 2.017, 14.853], [3.627, 9.525, 17.553], [6.006, 2.101, 14.879], [7.896, 6.028, 17.826], [3.953, 6.477, 16.558], [8.25, 8.784, 20.0], [8.397, 7.467, 17.13], [9.673, 7.316, 15.841], [6.338, 5.033, 15.555], [7.639, 1.97, 21.109], [10.317, 2.014, 13.904], [2.24, 0.472, 15.648], [1.316, 5.712, 16.455], [2.321, 0.308, 13.736], [2.31, 10.55, 17.313], [9.97, 6.042, 14.688], [9.138, 2.839, 18.036], [2.524, 1.344, 18.558], [2.948, 4.167, 17.518]]}, "run_times": ["melt and quench of 2 cells with the learned potential PET-MAD, 64 runs (169 atoms): 3,076 to 5,686 s each on 4 vCPUs (AMD EPYC, Intel Xeon).", "r²SCAN relaxation, 127 runs (169 atoms): 107 to 1,197 s each on 16 vCPUs (AMD EPYC, Intel Xeon).", "HSE06 single point, 4 runs (169 atoms): 589 to 665 s each on 16 vCPUs (AMD EPYC)."]}